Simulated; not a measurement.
{"material": "Pd₂Si on ZnTe(001)", "family": "semiconductors under one contact", "design": {"semiconductor": "ZnTe", "face": "(001)", "contact": "Pd2Si"}, "name": "Pd₂Si on ZnTe(001)", "semiconductor": "ZnTe", "semiconductor_face": "(001)", "contact": "Pd2Si", "contact_structure": "Fe₂P type", "contact_space_group": "P-62m", "spin": "none, so any magnetic order is left out", "terminating_element": null, "segregated_element": null, "method": "Periodic cells of alternating semiconductor and contact, each with two interfaces and its own orientation of the contact, which takes the strain. The learned potential PET-MAD chose each cell's endings and arrangement. Our DFT code then relaxed all but the semiconductor's middle in r²SCAN (PAW, 480 eV). A barrier joins r²SCAN's Fermi level to the bulk's HSE06 band edges through the electrostatic potential in that middle, with spin–orbit coupling in the valence edge. It and the interface energy are means of the cell's two interfaces. The interface energy is against the bulk semiconductor and the strained contact, whose strain energy is the learned potential's, at the chemical potentials given, which are in the middle of any range that is left free, and against the pure element for any added atoms. That with no reservoir has each cell at the potentials that favour it least, of those that the two crystals allow. A relaxation has settled once its forces are under 0.12 eV/Å and the next step promises under 0.03 eV, or once they are under 0.35 eV/Å and two steps have gained under 0.03 eV.", "check_against_measurements": {"summary": "The calculated electron barriers were compared with 84 published values, for cleanly laid metals and a few silicides on 16 semiconductors, and their difference between two semiconductors under one contact was 0.42 eV off (root mean square), or 0.38 eV without two partly finished cases. Diamond, SiC, GaN and ZnO were then set aside, as their barriers had been 0.6 to 1.2 eV off in separate checks of changing the contact, and on the other eleven it was 0.30 eV off, against 0.58 eV for predicting none, with barriers that were 0.16 eV too low on average, and nearly 0.4 eV on ZnS, ZnTe and CdTe. The difference between two contacts on one III–V crystal was worse than predicting none, and so was that between two nitrides or other such compounds on Si or Ge. On Ge, counting a later comparison, six of the seven contacts that were calculated under 0.35 eV measure 0.49 to 0.60. The ordered alloys, InAs, GaSb, AlSb, AlP, BP, BAs, BeTe, CdSe, the polar faces of CdS, compound contacts on any of these but Si and Ge, hole barriers, interface energies and the effect of changing the face are unchecked.", "properties": {"electron barrier": {"bar": "missed, with an error in a change of 0.42 eV, against a bar of 0.40 and 1.50 for predicting no change, once two partly finished cases are counted", "least_change_taken_as_resolved": "0.45 eV"}}, "failed": {"a barrier's change between two contacts on one III–V crystal": "an error in a change of 0.22 eV, against a bar of 0.40 and 0.17 for predicting no change", "a barrier's change between two nitrides or other such compounds on Si or Ge": "an error in a change of 0.36 eV, against a bar of 0.40 and 0.26 for predicting no change"}}, "notes": ["every interface is clean and at 0 K; the search lets the outer 3 to 4 Å of each crystal mix, which for a reactive metal can take up most or all of the contact, as that may be only 11 Å thick", "the search is short and can miss the lowest arrangement, and the barriers have no image lowering or band bending", "the k-mesh is shifted to leave out the zone's centre, so states at a band's very edge aren't sampled; a negative barrier means that the Fermi level lies in the band, and its size is rough", "VASP supplied the band edges' small steps from the k-mesh to the true extrema, and the spin–orbit shift"], "electron_barrier_eV": 1.09, "hole_barrier_eV": 0.86, "hse06_band_gap_eV": 1.96, "interface_energy_J_per_m2": 0.95, "interface_energy_with_no_reservoir_J_per_m2": 1.44, "values_are": "means over the cells", "cells_without_a_result": 0, "barrier_standard_error_eV": 0.08, "barrier_standard_error_is": "from the 0.14 eV by which such a contact's cells usually scatter", "chemical_potentials_against_the_elements_eV": {"Zn": -0.57, "Te": -0.57, "Pd": -0.52, "Si": -1.04}, "cells": [{"contact_face": "(10-10)", "contact_strains_percent": [2.4, -3.3], "area_angstrom2": 112.2, "formula": "Pd81Si35Te48Zn51", "electron_barrier_eV": 1.08, "hole_barrier_eV": 0.88, "interface_energy_J_per_m2": 0.95, "rough_electron_barriers_at_the_semiconductors_upper_and_lower_faces_from_the_field_in_its_middle_eV": [1.01, 1.14], "k_mesh": [4, 2, 1], "largest_force_eV_per_angstrom": 0.051, "relaxation_settled": true, "thickest_mixed_layer_angstrom": 0.3, "contact_atoms": 116, "contact_atoms_over_3.6_angstrom_from_the_semiconductors": 79, "structure_from_the_learned_potential": {"lattice_angstrom": [[4.324, 8.647, 0.0], [-8.647, 8.647, 0.0], [3.833, -0.342, 39.778]], "species": ["Pd", "Pd", "Pd", "Pd", "Pd", "Pd", "Pd", "Pd", "Pd", "Pd", "Si", "Pd", "Si", "Pd", "Pd", "Si", "Si", "Pd", "Pd", "Si", "Pd", "Pd", "Pd", "Pd", "Zn", "Zn", "Zn", "Zn", "Pd", "Pd", "Te", "Te", "Te", "Te", "Te", "Te", "Zn", "Zn", "Zn", "Zn", "Zn", "Zn", "Te", "Te", "Te", "Te", "Te", "Te", "Zn", "Zn", "Zn", "Zn", "Zn", "Zn", "Te", "Te", "Te", "Te", "Te", "Te", "Zn", "Zn", "Zn", "Zn", "Zn", "Zn", "Te", "Te", "Te", "Te", "Te", "Te", "Zn", "Zn", "Zn", "Zn", "Zn", "Zn", "Te", "Te", "Te", "Te", "Te", "Te", "Zn", "Zn", "Zn", "Zn", "Zn", "Zn", "Te", "Te", "Te", "Te", "Te", "Te", "Zn", "Zn", "Zn", "Zn", "Zn", "Zn", "Te", "Te", "Te", "Te", "Te", "Te", "Zn", "Zn", "Zn", "Zn", "Zn", "Zn", "Te", "Te", "Te", "Te", "Te", "Te", "Zn", "Zn", "Zn", "Zn", "Zn", "Pd", "Pd", "Pd", "Pd", "Pd", "Pd", "Si", "Pd", "Pd", "Pd", "Pd", "Si", "Si", "Si", "Si", "Pd", "Pd", "Pd", "Pd", "Pd", "Pd", "Pd", "Pd", "Pd", "Pd", "Si", "Si", "Si", "Si", "Si", "Pd", "Pd", "Pd", "Pd", "Pd", "Pd", "Pd", "Pd", "Pd", "Pd", "Si", "Si", "Si", "Si", "Si", "Pd", "Pd", "Pd", "Pd", "Pd", "Pd", "Pd", "Pd", "Pd", "Pd", "Si", "Si", "Si", "Si", "Si", "Pd", "Pd", "Pd", "Pd", "Pd", "Pd", "Pd", "Pd", "Pd", "Pd", "Si", "Si", "Si", "Si", "Si", "Pd", "Pd", "Pd", "Pd", "Pd", "Pd", "Pd", "Pd", "Pd", "Pd", "Si", "Si", "Si", "Si", "Si"], "cartesian_positions_angstrom": [[-3.904, 4.245, -15.014], [-4.684, 7.774, -14.994], [1.198, 9.347, -15.0], [2.182, 5.798, -14.949], [-5.573, 11.397, -14.949], [-0.856, 10.682, -13.863], [-1.651, 14.229, -13.879], [-6.834, 9.12, -13.888], [0.036, 7.075, -13.776], [0.956, 3.726, -13.477], [2.417, 7.86, -13.6], [-0.794, 1.36, -13.642], [-4.409, 9.786, -13.503], [-1.635, 4.669, -13.444], [-4.13, 15.377, -13.456], [1.45, 11.232, -13.478], [-3.617, 6.184, -13.436], [-3.267, 11.968, -13.378], [-2.424, 8.442, -13.313], [-5.275, 13.235, -13.163], [-4.965, 7.794, -12.184], [-4.173, 4.129, -12.123], [-5.581, 11.118, -11.918], [2.266, 6.338, -11.799], [-0.082, 5.518, -11.645], [-1.976, 10.686, -11.578], [0.667, 1.712, -11.654], [-2.595, 14.864, -11.535], [-2.426, 6.451, -11.393], [-1.809, 2.436, -11.373], [2.17, 8.654, -10.173], [-6.495, 8.642, -10.036], [-6.458, 12.929, -9.985], [-2.186, 12.847, -9.911], [-2.14, 8.633, -9.941], [-2.236, 4.41, -9.722], [0.107, 8.644, -8.504], [4.197, 8.594, -8.494], [-4.336, 8.712, -8.447], [-4.358, 12.972, -8.364], [0.071, 4.287, -8.352], [-0.128, 12.995, -8.262], [0.002, 2.1, -6.905], [0.024, 6.501, -6.901], [0.003, 10.768, -6.879], [-4.34, 6.56, -6.874], [-4.334, 10.816, -6.865], [-4.322, 15.143, -6.892], [-6.486, 6.486, -5.35], [-6.486, 10.809, -5.35], [2.162, 6.486, -5.35], [-2.162, 2.162, -5.35], [-2.162, 6.486, -5.35], [-2.162, 10.809, -5.35], [-6.486, 8.647, -3.822], [-6.486, 12.971, -3.822], [2.162, 8.647, -3.822], [-2.162, 4.324, -3.822], [-2.162, 8.647, -3.822], [-2.162, 12.971, -3.822], [-4.324, 4.324, -2.293], [-4.324, 8.647, -2.293], [-4.324, 12.971, -2.293], [4.324, 8.647, -2.293], [0.0, 4.324, -2.293], [0.0, 8.647, -2.293], [-4.324, 6.486, -0.764], [-4.324, 10.809, -0.764], [-4.324, 15.133, -0.764], [0.0, 2.162, -0.764], [0.0, 6.486, -0.764], [0.0, 10.809, -0.764], [-2.162, 2.162, 0.764], [-2.162, 6.486, 0.764], [-2.162, 10.809, 0.764], [-6.486, 6.486, 0.764], [-6.486, 10.809, 0.764], [2.162, 6.486, 0.764], [-2.162, 4.324, 2.293], [-2.162, 8.647, 2.293], [-2.162, 12.971, 2.293], [-6.486, 8.647, 2.293], [-6.486, 12.971, 2.293], [2.162, 8.647, 2.293], [4.324, 8.647, 3.822], [0.0, 4.324, 3.822], [0.0, 8.647, 3.822], [0.0, 12.971, 3.822], [-4.324, 8.647, 3.822], [-4.324, 12.971, 3.822], [0.0, 2.162, 5.35], [0.0, 6.486, 5.35], [0.0, 10.809, 5.35], [-4.324, 6.486, 5.35], [-4.324, 10.809, 5.35], [-4.324, 15.133, 5.35], [-6.478, 6.488, 6.862], [-6.485, 10.805, 6.874], [2.164, 6.474, 6.862], [2.165, 10.82, 6.861], [-2.168, 6.491, 6.871], [-2.169, 10.779, 6.87], [-2.155, 12.962, 8.377], [2.165, 8.649, 8.373], [2.163, 4.318, 8.413], [-6.464, 8.636, 8.428], [-2.192, 4.328, 8.412], [-2.196, 8.63, 8.438], [-4.292, 12.998, 9.892], [0.01, 8.66, 9.889], [-4.33, 17.193, 9.879], [-0.03, 12.875, 9.928], [-0.029, 4.412, 9.899], [-4.34, 8.664, 10.005], [-4.093, 10.87, 11.546], [-0.007, 6.553, 11.448], [0.102, 2.151, 11.366], [-4.357, 15.11, 11.499], [-0.008, 10.752, 11.503], [-4.625, 6.368, 11.598], [2.201, 10.728, 12.98], [-2.739, 5.119, 13.104], [2.176, 6.274, 13.052], [-3.634, 8.49, 13.174], [-6.284, 11.338, 12.917], [-2.483, 14.54, 13.347], [-1.914, 10.622, 13.46], [-0.337, 3.941, 13.626], [-8.011, 9.055, 13.627], [-1.226, 7.322, 13.734], [0.545, 11.599, 14.796], [-1.505, 12.832, 14.72], [-4.541, 6.384, 14.855], [1.386, 8.042, 14.836], [-5.49, 9.747, 14.874], [2.194, 4.439, 14.851], [-6.641, 7.616, 14.965], [-0.608, 9.356, 14.982], [1.018, 2.317, 15.057], [0.25, 5.851, 15.031], [-3.863, 12.142, 15.029], [-4.777, 15.432, 15.154], [-1.351, 1.662, 15.368], [-2.982, 8.724, 15.534], [-2.146, 5.156, 15.5], [-2.598, 14.263, 16.39], [-1.73, 11.026, 16.41], [-7.87, 9.009, 16.518], [-0.846, 7.386, 16.551], [-0.047, 3.877, 16.566], [-4.897, 13.54, 16.766], [2.816, 8.31, 16.794], [-2.386, 3.207, 16.898], [-3.199, 6.76, 16.917], [-4.054, 10.418, 16.816], [-5.412, 7.926, 17.198], [-6.291, 11.347, 17.183], [1.587, 6.159, 17.146], [0.647, 9.711, 17.159], [-0.162, 13.204, 17.218], [-4.1, 15.649, 18.39], [-0.629, 1.863, 18.451], [-1.494, 5.351, 18.465], [-2.278, 8.892, 18.432], [-3.195, 12.315, 18.422], [-1.859, 14.517, 18.705], [-7.044, 9.252, 18.755], [0.724, 4.067, 18.791], [-0.128, 7.554, 18.783], [-1.004, 11.076, 18.71], [-3.94, 6.559, 19.168], [-4.791, 9.992, 19.098], [-5.676, 13.374, 19.111], [2.102, 8.215, 19.104], [1.228, 11.679, 19.171], [-3.278, 14.108, 20.625], [0.145, 0.206, 20.629], [-0.717, 3.704, 20.655], [-1.559, 7.194, 20.651], [-2.404, 10.68, 20.624], [-3.56, 8.518, 20.624], [-4.471, 11.916, 20.631], [3.321, 6.692, 20.617], [2.452, 10.153, 20.651], [-2.732, 5.022, 20.648], [-5.967, 7.811, 20.608], [-6.846, 11.191, 20.643], [0.948, 6.019, 20.599], [0.093, 9.479, 20.666], [-0.77, 12.995, 20.644], [-3.935, 6.578, 22.11], [-4.804, 9.942, 22.148], [-5.703, 13.416, 22.14], [2.111, 8.171, 22.16], [1.241, 11.693, 22.121], [-1.848, 14.441, 22.54], [-7.071, 9.244, 22.507], [0.695, 4.124, 22.52], [-0.124, 7.532, 22.533], [-1.002, 11.094, 22.546], [-2.276, 8.902, 22.85], [-3.256, 12.259, 22.801], [-4.054, 15.653, 22.869], [-0.627, 1.861, 22.84], [-1.507, 5.376, 22.853], [-5.517, 7.838, 23.988], [-6.384, 11.324, 23.972], [1.546, 6.155, 24.168], [0.656, 9.714, 24.095], [-0.109, 13.235, 24.052], [-3.183, 6.85, 24.388], [-4.04, 10.358, 24.396], [-4.939, 13.421, 24.468], [2.768, 8.331, 24.472], [-2.361, 3.29, 24.397]]}, "structure_relaxed_in_r2scan": {"lattice_angstrom": [[4.324, 8.647, 0.0], [-8.647, 8.647, 0.0], [3.836, -0.324, 39.753]], "species": ["Pd", "Pd", "Pd", "Pd", "Pd", "Pd", "Pd", "Pd", "Pd", "Pd", "Si", "Pd", "Si", "Pd", "Pd", "Si", "Si", "Pd", "Pd", "Si", "Pd", "Pd", "Pd", "Pd", "Zn", "Zn", "Zn", "Zn", "Pd", "Pd", "Te", "Te", "Te", "Te", "Te", "Te", "Zn", "Zn", "Zn", "Zn", "Zn", "Zn", "Te", "Te", "Te", "Te", "Te", "Te", "Zn", "Zn", "Zn", "Zn", "Zn", "Zn", "Te", "Te", "Te", "Te", "Te", "Te", "Zn", "Zn", "Zn", "Zn", "Zn", "Zn", "Te", "Te", "Te", "Te", "Te", "Te", "Zn", "Zn", "Zn", "Zn", "Zn", "Zn", "Te", "Te", "Te", "Te", "Te", "Te", "Zn", "Zn", "Zn", "Zn", "Zn", "Zn", "Te", "Te", "Te", "Te", "Te", "Te", "Zn", "Zn", "Zn", "Zn", "Zn", "Zn", "Te", "Te", "Te", "Te", "Te", "Te", "Zn", "Zn", "Zn", "Zn", "Zn", "Zn", "Te", "Te", "Te", "Te", "Te", "Te", "Zn", "Zn", "Zn", "Zn", "Zn", "Pd", "Pd", "Pd", "Pd", "Pd", "Pd", "Si", "Pd", "Pd", "Pd", "Pd", "Si", "Si", "Si", "Si", "Pd", "Pd", "Pd", "Pd", "Pd", "Pd", "Pd", "Pd", "Pd", "Pd", "Si", "Si", "Si", "Si", "Si", "Pd", "Pd", "Pd", "Pd", "Pd", "Pd", "Pd", "Pd", "Pd", "Pd", "Si", "Si", "Si", "Si", "Si", "Pd", "Pd", "Pd", "Pd", "Pd", "Pd", "Pd", "Pd", "Pd", "Pd", "Si", "Si", "Si", "Si", "Si", "Pd", "Pd", "Pd", "Pd", "Pd", "Pd", "Pd", "Pd", "Pd", "Pd", "Si", "Si", "Si", "Si", "Si", "Pd", "Pd", "Pd", "Pd", "Pd", "Pd", "Pd", "Pd", "Pd", "Pd", "Si", "Si", "Si", "Si", "Si"], "cartesian_positions_angstrom": [[-3.906, 4.257, -14.984], [-4.685, 7.728, -14.974], [1.215, 9.334, -14.969], [2.17, 5.784, -14.93], [-5.583, 11.336, -14.929], [-0.855, 10.692, -13.864], [-1.664, 14.202, -13.816], [-6.844, 9.058, -13.88], [0.034, 7.073, -13.806], [0.941, 3.71, -13.522], [2.422, 7.845, -13.575], [-0.769, 1.335, -13.61], [-4.424, 9.735, -13.518], [-1.623, 4.686, -13.403], [-4.146, 15.354, -13.454], [1.463, 11.229, -13.492], [-3.621, 6.168, -13.409], [-3.293, 11.904, -13.367], [-2.427, 8.449, -13.284], [-5.28, 13.2, -13.185], [-4.943, 7.79, -12.124], [-4.12, 4.106, -12.066], [-5.619, 11.065, -11.914], [2.282, 6.278, -11.792], [-0.086, 5.603, -11.636], [-1.872, 10.794, -11.543], [0.625, 1.772, -11.613], [-2.663, 14.95, -11.501], [-2.443, 6.469, -11.355], [-1.856, 2.393, -11.359], [2.172, 8.608, -10.19], [-6.462, 8.684, -10.016], [-6.444, 12.892, -9.967], [-2.173, 12.93, -9.891], [-2.136, 8.695, -9.976], [-2.264, 4.394, -9.74], [0.109, 8.634, -8.527], [4.189, 8.6, -8.511], [-4.308, 8.728, -8.449], [-4.352, 12.979, -8.368], [0.055, 4.28, -8.382], [-0.123, 13.013, -8.238], [-0.002, 2.098, -6.904], [0.018, 6.495, -6.909], [0.0, 10.762, -6.883], [-4.335, 6.578, -6.859], [-4.328, 10.828, -6.853], [-4.318, 15.154, -6.89], [-6.486, 6.486, -5.35], [-6.486, 10.809, -5.35], [2.162, 6.486, -5.35], [-2.162, 2.162, -5.35], [-2.162, 6.486, -5.35], [-2.162, 10.809, -5.35], [-6.486, 8.647, -3.822], [-6.486, 12.971, -3.822], [2.162, 8.647, -3.822], [-2.162, 4.324, -3.822], [-2.162, 8.647, -3.822], [-2.162, 12.971, -3.822], [-4.324, 4.324, -2.293], [-4.324, 8.647, -2.293], [-4.324, 12.971, -2.293], [4.324, 8.647, -2.293], [0.0, 4.324, -2.293], [0.0, 8.647, -2.293], [-4.324, 6.486, -0.764], [-4.324, 10.809, -0.764], [-4.324, 15.133, -0.764], [0.0, 2.162, -0.764], [0.0, 6.486, -0.764], [0.0, 10.809, -0.764], [-2.162, 2.162, 0.764], [-2.162, 6.486, 0.764], [-2.162, 10.809, 0.764], [-6.486, 6.486, 0.764], [-6.486, 10.809, 0.764], [2.162, 6.486, 0.764], [-2.162, 4.324, 2.293], [-2.162, 8.647, 2.293], [-2.162, 12.971, 2.293], [-6.486, 8.647, 2.293], [-6.486, 12.971, 2.293], [2.162, 8.647, 2.293], [4.324, 8.647, 3.822], [0.0, 4.324, 3.822], [0.0, 8.647, 3.822], [0.0, 12.971, 3.822], [-4.324, 8.647, 3.822], [-4.324, 12.971, 3.822], [0.0, 2.162, 5.35], [0.0, 6.486, 5.35], [0.0, 10.809, 5.35], [-4.324, 6.486, 5.35], [-4.324, 10.809, 5.35], [-4.324, 15.133, 5.35], [-6.476, 6.49, 6.88], [-6.484, 10.805, 6.886], [2.164, 6.477, 6.866], [2.163, 10.822, 6.862], [-2.17, 6.506, 6.881], [-2.173, 10.785, 6.884], [-2.142, 12.964, 8.394], [2.152, 8.655, 8.363], [2.176, 4.328, 8.411], [-6.473, 8.644, 8.443], [-2.199, 4.332, 8.396], [-2.217, 8.641, 8.451], [-4.284, 13.022, 9.926], [-0.001, 8.655, 9.892], [-4.355, 17.199, 9.887], [-0.007, 12.856, 9.96], [-0.03, 4.412, 9.873], [-4.357, 8.69, 10.056], [-4.117, 10.901, 11.579], [-0.042, 6.54, 11.419], [0.093, 2.177, 11.358], [-4.392, 15.146, 11.528], [0.042, 10.729, 11.52], [-4.641, 6.345, 11.599], [2.217, 10.563, 13.021], [-2.707, 5.178, 13.096], [2.123, 6.258, 13.02], [-3.558, 8.49, 13.164], [-6.317, 11.352, 12.924], [-2.509, 14.478, 13.366], [-1.885, 10.645, 13.462], [-0.334, 3.862, 13.641], [-8.023, 9.066, 13.598], [-1.185, 7.355, 13.713], [0.56, 11.602, 14.8], [-1.497, 12.819, 14.788], [-4.535, 6.416, 14.811], [1.397, 8.059, 14.808], [-5.496, 9.727, 14.877], [2.191, 4.464, 14.836], [-6.649, 7.613, 14.942], [-0.61, 9.354, 14.999], [1.035, 2.307, 15.069], [0.244, 5.833, 15.009], [-3.873, 12.126, 15.094], [-4.782, 15.457, 15.158], [-1.347, 1.658, 15.418], [-2.978, 8.712, 15.547], [-2.142, 5.163, 15.493], [-2.609, 14.295, 16.383], [-1.724, 10.989, 16.429], [-7.859, 8.995, 16.509], [-0.817, 7.38, 16.534], [-0.04, 3.877, 16.563], [-4.913, 13.557, 16.76], [2.812, 8.302, 16.799], [-2.398, 3.225, 16.905], [-3.205, 6.761, 16.907], [-4.06, 10.386, 16.826], [-5.416, 7.912, 17.198], [-6.281, 11.342, 17.162], [1.592, 6.154, 17.143], [0.659, 9.711, 17.162], [-0.188, 13.204, 17.171], [-4.108, 15.651, 18.394], [-0.606, 1.865, 18.456], [-1.488, 5.345, 18.438], [-2.237, 8.89, 18.434], [-3.18, 12.328, 18.401], [-1.858, 14.538, 18.709], [-7.036, 9.239, 18.752], [0.726, 4.063, 18.789], [-0.128, 7.542, 18.779], [-1.003, 11.096, 18.72], [-3.932, 6.539, 19.154], [-4.78, 9.987, 19.088], [-5.673, 13.361, 19.097], [2.096, 8.211, 19.102], [1.227, 11.685, 19.169], [-3.278, 14.099, 20.62], [0.151, 0.2, 20.632], [-0.715, 3.702, 20.652], [-1.554, 7.183, 20.643], [-2.407, 10.68, 20.618], [-3.55, 8.511, 20.609], [-4.463, 11.915, 20.632], [3.325, 6.687, 20.612], [2.463, 10.15, 20.65], [-2.722, 5.018, 20.64], [-5.949, 7.817, 20.592], [-6.835, 11.195, 20.623], [0.962, 6.014, 20.582], [0.104, 9.482, 20.667], [-0.763, 12.998, 20.668], [-3.924, 6.568, 22.104], [-4.803, 9.933, 22.143], [-5.709, 13.41, 22.138], [2.113, 8.168, 22.161], [1.25, 11.698, 22.127], [-1.85, 14.464, 22.526], [-7.069, 9.237, 22.511], [0.7, 4.098, 22.519], [-0.117, 7.54, 22.522], [-0.999, 11.114, 22.531], [-2.253, 8.911, 22.83], [-3.257, 12.255, 22.813], [-4.049, 15.647, 22.854], [-0.623, 1.857, 22.851], [-1.486, 5.39, 22.854], [-5.533, 7.809, 23.966], [-6.379, 11.334, 24.001], [1.562, 6.174, 24.183], [0.648, 9.707, 24.077], [-0.134, 13.217, 24.063], [-3.198, 6.817, 24.378], [-4.044, 10.313, 24.376], [-4.954, 13.435, 24.45], [2.771, 8.37, 24.465], [-2.374, 3.311, 24.397]]}}, {"contact_face": "(10-10)", "contact_strains_percent": [5.6, -2.4], "area_angstrom2": 93.5, "formula": "Pd72Si32Te35Zn37", "electron_barrier_eV": 1.11, "hole_barrier_eV": 0.85, "interface_energy_J_per_m2": 0.93, "rough_electron_barriers_at_the_semiconductors_upper_and_lower_faces_from_the_field_in_its_middle_eV": [1.06, 1.17], "k_mesh": [4, 4, 1], "largest_force_eV_per_angstrom": 0.099, "relaxation_settled": true, "thickest_mixed_layer_angstrom": 0.0, "contact_atoms": 104, "contact_atoms_over_3.6_angstrom_from_the_semiconductors": 76, "structure_from_the_learned_potential": {"lattice_angstrom": [[4.324, 8.647, 0.0], [-8.647, 4.324, 0.0], [3.344, 3.603, 37.987]], "species": ["Si", "Si", "Si", "Si", "Pd", "Pd", "Pd", "Pd", "Pd", "Pd", "Pd", "Pd", "Si", "Si", "Si", "Pd", "Pd", "Pd", "Pd", "Si", "Pd", "Pd", "Pd", "Pd", "Zn", "Zn", "Zn", "Te", "Te", "Te", "Te", "Te", "Zn", "Zn", "Zn", "Zn", "Zn", "Te", "Te", "Te", "Te", "Te", "Zn", "Zn", "Zn", "Zn", "Zn", "Te", "Te", "Te", "Te", "Te", "Zn", "Zn", "Zn", "Zn", "Zn", "Te", "Te", "Te", "Te", "Te", "Zn", "Zn", "Zn", "Zn", "Zn", "Te", "Te", "Te", "Te", "Te", "Zn", "Zn", "Zn", "Zn", "Zn", "Te", "Te", "Te", "Te", "Te", "Zn", "Zn", "Zn", "Zn", "Zn", "Te", "Te", "Te", "Te", "Te", "Zn", "Zn", "Zn", "Zn", "Pd", "Pd", "Pd", "Pd", "Pd", "Pd", "Pd", "Pd", "Si", "Si", "Si", "Si", "Pd", "Pd", "Pd", "Pd", "Pd", "Pd", "Si", "Si", "Si", "Si", "Pd", "Pd", "Pd", "Pd", "Pd", "Pd", "Pd", "Pd", "Pd", "Pd", "Si", "Si", "Si", "Si", "Pd", "Pd", "Pd", "Pd", "Pd", "Pd", "Pd", "Pd", "Si", "Si", "Si", "Si", "Pd", "Pd", "Pd", "Pd", "Pd", "Pd", "Pd", "Pd", "Si", "Si", "Si", "Si", "Pd", "Pd", "Pd", "Pd", "Pd", "Pd", "Pd", "Pd", "Si", "Si", "Si", "Si", "Pd", "Pd", "Pd", "Pd", "Pd", "Pd", "Pd", "Pd"], "cartesian_positions_angstrom": [[1.629, 5.808, -15.111], [-4.906, 3.658, -15.058], [-1.738, 4.725, -15.058], [-3.82, 11.194, -15.061], [0.582, 8.142, -14.765], [-0.11, 0.693, -14.746], [-2.327, 7.096, -14.737], [-5.911, 5.988, -14.645], [2.952, 7.104, -13.581], [-0.144, 5.757, -13.492], [-3.595, 4.887, -13.481], [-6.721, 3.58, -13.42], [2.164, 9.463, -13.438], [-1.261, 8.651, -13.247], [0.89, 2.334, -13.202], [0.065, 10.742, -13.275], [-6.333, 8.66, -13.295], [-3.49, 9.561, -13.25], [-1.353, 3.133, -13.282], [-4.306, 7.252, -13.25], [0.647, 8.3, -11.928], [-0.301, 0.762, -11.902], [-2.299, 6.972, -11.884], [-5.957, 6.334, -11.757], [1.798, 6.12, -11.485], [-1.777, 10.712, -11.438], [-2.629, 2.208, -11.206], [-2.216, 4.588, -10.163], [-6.448, 4.3, -10.048], [-6.459, 8.39, -9.968], [-2.17, 8.663, -9.822], [2.218, 8.6, -9.735], [-0.084, 4.294, -8.556], [-4.255, 4.394, -8.475], [-4.372, 8.655, -8.379], [-0.033, 8.643, -8.264], [-8.462, 4.325, -8.332], [0.006, 10.88, -6.89], [-4.33, 6.49, -6.869], [-4.319, 10.805, -6.86], [-0.007, 2.194, -6.903], [0.003, 6.41, -6.891], [2.162, 6.486, -5.35], [-2.162, 2.162, -5.35], [-2.162, 6.486, -5.35], [-2.162, 10.809, -5.35], [-6.486, 6.486, -5.35], [2.162, 8.647, -3.822], [-2.162, 4.324, -3.822], [-2.162, 8.647, -3.822], [-6.486, 4.324, -3.822], [-6.486, 8.647, -3.822], [-4.324, 8.647, -2.293], [0.0, 0.0, -2.293], [0.0, 4.324, -2.293], [0.0, 8.647, -2.293], [-4.324, 4.324, -2.293], [-4.324, 10.809, -0.764], [0.0, 2.162, -0.764], [0.0, 6.486, -0.764], [0.0, 10.809, -0.764], [-4.324, 6.486, -0.764], [-2.162, 6.486, 0.764], [-2.162, 10.809, 0.764], [-6.486, 6.486, 0.764], [2.162, 6.486, 0.764], [-2.162, 2.162, 0.764], [-2.162, 8.647, 2.293], [-6.486, 4.324, 2.293], [-6.486, 8.647, 2.293], [2.162, 8.647, 2.293], [-2.162, 4.324, 2.293], [0.0, 4.324, 3.822], [0.0, 8.647, 3.822], [-4.324, 4.324, 3.822], [-4.324, 8.647, 3.822], [-8.647, 4.324, 3.822], [0.0, 6.486, 5.35], [0.0, 10.809, 5.35], [-4.324, 6.486, 5.35], [-4.324, 10.809, 5.35], [0.0, 2.162, 5.35], [-6.468, 6.509, 6.874], [2.147, 6.457, 6.858], [-2.158, 2.162, 6.862], [-2.18, 6.544, 6.893], [-2.162, 10.767, 6.847], [1.972, 8.667, 8.378], [-2.17, 4.341, 8.438], [-2.101, 8.664, 8.485], [2.185, 4.314, 8.466], [-6.253, 4.295, 8.421], [-4.249, 12.293, 9.418], [-4.327, 9.652, 9.95], [-0.022, 4.037, 9.988], [-4.087, 3.27, 10.027], [-0.091, 8.54, 10.39], [-6.8, 6.322, 10.473], [-3.453, 7.309, 10.559], [-1.305, 1.155, 10.693], [-2.343, 4.748, 11.417], [-5.935, 3.806, 11.687], [0.668, 5.996, 11.699], [-4.797, 11.395, 11.661], [-1.468, 7.137, 11.847], [-4.846, 6.043, 11.902], [1.648, 8.258, 11.968], [-8.056, 5.031, 12.017], [-2.312, 9.578, 12.096], [-5.642, 8.466, 12.136], [-3.585, 2.038, 12.178], [-0.057, 3.106, 12.292], [-3.396, 7.381, 13.618], [-1.331, 0.903, 13.716], [1.17, 4.586, 13.695], [-2.086, 3.364, 13.571], [-4.24, 9.846, 13.541], [-1.11, 11.04, 13.647], [-4.153, 4.633, 13.72], [-3.348, 12.156, 13.864], [-1.162, 5.646, 13.801], [2.277, 6.802, 13.865], [-6.58, 6.243, 13.83], [-0.206, 8.401, 13.764], [-5.526, 8.539, 15.14], [-0.212, 3.104, 15.148], [-2.412, 9.604, 15.138], [-3.486, 2.042, 15.13], [-4.748, 6.161, 15.53], [-8.011, 5.139, 15.583], [-1.587, 7.25, 15.54], [1.553, 8.323, 15.572], [0.748, 5.68, 15.884], [-2.505, 4.552, 16.051], [-4.65, 11.072, 16.124], [-5.747, 3.598, 15.833], [-6.843, 6.944, 17.062], [-1.397, 1.228, 16.91], [-3.537, 7.755, 16.97], [-0.42, 9.066, 17.064], [-5.944, 9.407, 17.386], [-0.457, 4.03, 17.376], [-2.586, 10.551, 17.377], [-3.832, 2.914, 17.376], [1.813, 7.406, 17.795], [-1.175, 6.39, 17.773], [-7.632, 4.262, 17.792], [-4.641, 5.251, 17.783], [0.934, 5.094, 19.28], [-2.37, 4.186, 19.15], [-4.534, 10.699, 19.169], [-5.531, 2.941, 19.288], [-0.04, 7.95, 19.258], [-3.168, 6.627, 19.203], [3.313, 8.778, 19.185], [-6.488, 5.817, 19.252], [-5.279, 7.958, 19.219], [-0.11, 2.452, 19.176], [-2.281, 8.973, 19.206], [1.191, 10.092, 19.192], [1.853, 7.43, 20.686], [-1.21, 6.372, 20.685], [-7.665, 4.216, 20.667], [-4.611, 5.263, 20.684], [-5.754, 9.492, 21.03], [-0.638, 3.954, 21.006], [-2.803, 10.438, 21.072], [-3.598, 2.966, 21.027], [-0.433, 9.058, 21.424], [-3.52, 7.78, 21.416], [-1.377, 1.263, 21.392], [-6.874, 6.91, 21.415], [0.812, 5.476, 22.366], [-2.592, 4.78, 22.566], [-4.739, 11.329, 22.589], [-5.649, 3.284, 22.387]]}, "structure_relaxed_in_r2scan": {"lattice_angstrom": [[4.324, 8.647, 0.0], [-8.647, 4.324, 0.0], [3.338, 3.604, 37.97]], "species": ["Si", "Si", "Si", "Si", "Pd", "Pd", "Pd", "Pd", "Pd", "Pd", "Pd", "Pd", "Si", "Si", "Si", "Pd", "Pd", "Pd", "Pd", "Si", "Pd", "Pd", "Pd", "Pd", "Zn", "Zn", "Zn", "Te", "Te", "Te", "Te", "Te", "Zn", "Zn", "Zn", "Zn", "Zn", "Te", "Te", "Te", "Te", "Te", "Zn", "Zn", "Zn", "Zn", "Zn", "Te", "Te", "Te", "Te", "Te", "Zn", "Zn", "Zn", "Zn", "Zn", "Te", "Te", "Te", "Te", "Te", "Zn", "Zn", "Zn", "Zn", "Zn", "Te", "Te", "Te", "Te", "Te", "Zn", "Zn", "Zn", "Zn", "Zn", "Te", "Te", "Te", "Te", "Te", "Zn", "Zn", "Zn", "Zn", "Zn", "Te", "Te", "Te", "Te", "Te", "Zn", "Zn", "Zn", "Zn", "Pd", "Pd", "Pd", "Pd", "Pd", "Pd", "Pd", "Pd", "Si", "Si", "Si", "Si", "Pd", "Pd", "Pd", "Pd", "Pd", "Pd", "Si", "Si", "Si", "Si", "Pd", "Pd", "Pd", "Pd", "Pd", "Pd", "Pd", "Pd", "Pd", "Pd", "Si", "Si", "Si", "Si", "Pd", "Pd", "Pd", "Pd", "Pd", "Pd", "Pd", "Pd", "Si", "Si", "Si", "Si", "Pd", "Pd", "Pd", "Pd", "Pd", "Pd", "Pd", "Pd", "Si", "Si", "Si", "Si", "Pd", "Pd", "Pd", "Pd", "Pd", "Pd", "Pd", "Pd", "Si", "Si", "Si", "Si", "Pd", "Pd", "Pd", "Pd", "Pd", "Pd", "Pd", "Pd"], "cartesian_positions_angstrom": [[1.604, 5.803, -15.117], [-4.925, 3.643, -15.051], [-1.721, 4.733, -15.054], [-3.777, 11.213, -15.042], [0.62, 8.142, -14.779], [-0.126, 0.7, -14.737], [-2.352, 7.104, -14.746], [-5.896, 5.999, -14.648], [2.962, 7.091, -13.59], [-0.159, 5.793, -13.49], [-3.588, 4.892, -13.483], [-6.72, 3.62, -13.395], [2.166, 9.466, -13.442], [-1.223, 8.602, -13.268], [0.905, 2.318, -13.212], [0.053, 10.731, -13.277], [-6.334, 8.661, -13.317], [-3.459, 9.564, -13.256], [-1.337, 3.117, -13.29], [-4.318, 7.259, -13.309], [0.677, 8.315, -11.903], [-0.304, 0.774, -11.856], [-2.365, 7.018, -11.869], [-5.945, 6.375, -11.724], [1.81, 6.11, -11.503], [-1.712, 10.704, -11.428], [-2.725, 2.186, -11.214], [-2.21, 4.557, -10.195], [-6.496, 4.283, -10.066], [-6.473, 8.422, -9.936], [-2.157, 8.682, -9.808], [2.241, 8.593, -9.709], [-0.101, 4.292, -8.565], [-4.273, 4.388, -8.523], [-4.366, 8.65, -8.381], [-0.015, 8.65, -8.264], [-8.446, 4.31, -8.309], [0.002, 10.889, -6.889], [-4.329, 6.473, -6.879], [-4.317, 10.79, -6.843], [-0.012, 2.191, -6.895], [0.0, 6.414, -6.889], [2.162, 6.486, -5.35], [-2.162, 2.162, -5.35], [-2.162, 6.486, -5.35], [-2.162, 10.809, -5.35], [-6.486, 6.486, -5.35], [2.162, 8.647, -3.822], [-2.162, 4.324, -3.822], [-2.162, 8.647, -3.822], [-6.486, 4.324, -3.822], [-6.486, 8.647, -3.822], [-4.324, 8.647, -2.293], [0.0, 0.0, -2.293], [0.0, 4.324, -2.293], [0.0, 8.647, -2.293], [-4.324, 4.324, -2.293], [-4.324, 10.809, -0.764], [0.0, 2.162, -0.764], [0.0, 6.486, -0.764], [0.0, 10.809, -0.764], [-4.324, 6.486, -0.764], [-2.162, 6.486, 0.764], [-2.162, 10.809, 0.764], [-6.486, 6.486, 0.764], [2.162, 6.486, 0.764], [-2.162, 2.162, 0.764], [-2.162, 8.647, 2.293], [-6.486, 4.324, 2.293], [-6.486, 8.647, 2.293], [2.162, 8.647, 2.293], [-2.162, 4.324, 2.293], [0.0, 4.324, 3.822], [0.0, 8.647, 3.822], [-4.324, 4.324, 3.822], [-4.324, 8.647, 3.822], [-8.647, 4.324, 3.822], [0.0, 6.486, 5.35], [0.0, 10.809, 5.35], [-4.324, 6.486, 5.35], [-4.324, 10.809, 5.35], [0.0, 2.162, 5.35], [-6.466, 6.52, 6.897], [2.147, 6.455, 6.879], [-2.159, 2.165, 6.878], [-2.177, 6.558, 6.905], [-2.161, 10.776, 6.874], [1.955, 8.671, 8.374], [-2.183, 4.359, 8.443], [-2.1, 8.666, 8.48], [2.183, 4.322, 8.5], [-6.248, 4.309, 8.468], [-4.244, 12.307, 9.453], [-4.33, 9.658, 10.014], [-0.041, 4.056, 9.986], [-4.062, 3.182, 10.032], [-0.095, 8.582, 10.406], [-6.761, 6.358, 10.478], [-3.445, 7.335, 10.528], [-1.336, 1.155, 10.662], [-2.359, 4.779, 11.365], [-5.921, 3.883, 11.654], [0.632, 6.028, 11.679], [-4.811, 11.428, 11.692], [-1.518, 7.146, 11.863], [-4.796, 6.104, 11.945], [1.67, 8.263, 11.968], [-8.086, 5.053, 12.012], [-2.396, 9.617, 12.123], [-5.593, 8.515, 12.174], [-3.533, 2.075, 12.203], [-0.107, 3.11, 12.265], [-3.402, 7.422, 13.739], [-1.321, 0.9, 13.737], [1.139, 4.612, 13.637], [-2.069, 3.344, 13.66], [-4.248, 9.857, 13.693], [-1.112, 11.097, 13.587], [-4.136, 4.63, 13.706], [-3.326, 12.16, 13.867], [-1.189, 5.637, 13.779], [2.261, 6.797, 13.871], [-6.584, 6.235, 13.721], [-0.222, 8.404, 13.616], [-5.656, 8.471, 15.145], [-0.119, 3.11, 15.131], [-2.269, 9.64, 15.135], [-3.562, 1.988, 15.11], [-4.8, 6.147, 15.516], [-7.994, 5.154, 15.562], [-1.519, 7.286, 15.514], [1.502, 8.322, 15.548], [0.708, 5.71, 15.866], [-2.46, 4.416, 16.053], [-4.601, 10.897, 16.114], [-5.732, 3.635, 15.845], [-6.839, 6.87, 17.09], [-1.409, 1.227, 16.846], [-3.531, 7.773, 16.887], [-0.389, 9.038, 17.1], [-6.018, 9.366, 17.389], [-0.407, 4.024, 17.381], [-2.542, 10.55, 17.38], [-3.848, 2.886, 17.377], [1.861, 7.4, 17.752], [-1.224, 6.371, 17.739], [-7.697, 4.224, 17.745], [-4.562, 5.272, 17.756], [0.908, 5.138, 19.273], [-2.349, 4.151, 19.158], [-4.527, 10.659, 19.158], [-5.548, 3.007, 19.247], [-0.009, 7.856, 19.253], [-3.167, 6.651, 19.175], [3.3, 8.784, 19.151], [-6.453, 5.703, 19.237], [-5.305, 7.904, 19.204], [-0.062, 2.417, 19.171], [-2.235, 8.956, 19.192], [1.168, 10.054, 19.193], [1.886, 7.441, 20.684], [-1.253, 6.36, 20.69], [-7.707, 4.203, 20.66], [-4.566, 5.288, 20.693], [-5.784, 9.476, 20.991], [-0.617, 3.949, 20.966], [-2.788, 10.444, 21.03], [-3.637, 2.962, 20.987], [-0.433, 9.009, 21.436], [-3.53, 7.83, 21.397], [-1.391, 1.294, 21.382], [-6.853, 6.862, 21.42], [0.813, 5.453, 22.32], [-2.569, 4.732, 22.55], [-4.73, 11.31, 22.578], [-5.656, 3.276, 22.336]]}}, {"contact_face": "(10-10)", "contact_strains_percent": [4.8, -5.5], "area_angstrom2": 112.2, "formula": "Pd80Si35Te48Zn51", "electron_barrier_eV": 1.09, "hole_barrier_eV": 0.87, "interface_energy_J_per_m2": 0.98, "k_mesh": [4, 2, 1], "largest_force_eV_per_angstrom": 0.062, "relaxation_settled": true, "thickest_mixed_layer_angstrom": 0.0, "contact_atoms": 115, "contact_atoms_over_3.6_angstrom_from_the_semiconductors": 76, "structure_from_the_learned_potential": {"lattice_angstrom": [[4.324, 4.324, 0.0], [-12.971, 12.971, 0.0], [-2.359, 2.163, 39.723]], "species": ["Pd", "Pd", "Pd", "Pd", "Pd", "Pd", "Pd", "Pd", "Pd", "Pd", "Si", "Si", "Pd", "Si", "Pd", "Pd", "Pd", "Pd", "Si", "Si", "Pd", "Pd", "Pd", "Pd", "Pd", "Zn", "Zn", "Zn", "Zn", "Te", "Te", "Te", "Te", "Te", "Te", "Zn", "Zn", "Zn", "Zn", "Zn", "Zn", "Te", "Te", "Te", "Te", "Te", "Te", "Zn", "Zn", "Zn", "Zn", "Zn", "Zn", "Te", "Te", "Te", "Te", "Te", "Te", "Zn", "Zn", "Zn", "Zn", "Zn", "Zn", "Te", "Te", "Te", "Te", "Te", "Te", "Zn", "Zn", "Zn", "Zn", "Zn", "Zn", "Te", "Te", "Te", "Te", "Te", "Te", "Zn", "Zn", "Zn", "Zn", "Zn", "Zn", "Te", "Te", "Te", "Te", "Te", "Te", "Zn", "Zn", "Zn", "Zn", "Zn", "Zn", "Te", "Te", "Te", "Te", "Te", "Te", "Zn", "Zn", "Zn", "Zn", "Zn", "Zn", "Te", "Te", "Te", "Te", "Te", "Te", "Zn", "Zn", "Zn", "Zn", "Zn", "Pd", "Pd", "Pd", "Pd", "Pd", "Si", "Pd", "Pd", "Si", "Pd", "Pd", "Si", "Pd", "Si", "Si", "Pd", "Pd", "Pd", "Pd", "Pd", "Pd", "Pd", "Pd", "Pd", "Pd", "Si", "Si", "Si", "Si", "Si", "Pd", "Pd", "Pd", "Pd", "Pd", "Pd", "Pd", "Pd", "Pd", "Pd", "Si", "Si", "Si", "Si", "Si", "Pd", "Pd", "Pd", "Pd", "Pd", "Si", "Si", "Si", "Si", "Si", "Pd", "Pd", "Pd", "Pd", "Pd", "Pd", "Pd", "Pd", "Pd", "Pd", "Pd", "Pd", "Pd", "Pd", "Pd", "Si", "Si", "Si", "Si", "Si", "Pd", "Pd", "Pd", "Pd", "Pd", "Pd", "Pd", "Pd", "Pd", "Pd", "Si", "Si", "Si", "Si", "Si"], "cartesian_positions_angstrom": [[-0.081, 4.474, -14.916], [-5.184, 9.586, -14.931], [-7.891, 12.342, -14.906], [-2.662, 7.063, -14.844], [-10.409, 14.797, -14.835], [-7.812, 9.718, -14.08], [-2.591, 4.538, -13.714], [-5.161, 7.092, -13.702], [-0.012, 1.936, -13.73], [-10.337, 12.347, -13.591], [1.776, 3.681, -13.427], [-6.028, 11.434, -13.534], [1.542, 6.106, -13.392], [-0.848, 6.282, -13.322], [-6.174, 13.882, -13.308], [-8.733, 16.455, -13.229], [-3.612, 11.301, -13.284], [-1.057, 8.717, -13.195], [-3.496, 8.818, -13.21], [-8.649, 14.054, -13.177], [-5.637, 9.511, -12.189], [-7.874, 11.853, -12.098], [-0.11, 4.275, -12.04], [-2.753, 6.795, -11.92], [-10.607, 14.949, -11.861], [-8.374, 9.203, -11.711], [-6.139, 6.36, -11.45], [-10.96, 11.091, -11.372], [-1.327, 2.094, -11.355], [-2.204, 4.47, -10.129], [2.22, 4.204, -10.053], [-6.571, 13.045, -9.988], [-2.134, 8.536, -9.936], [-10.854, 13.146, -9.855], [-6.426, 8.489, -9.811], [-0.037, 4.384, -8.554], [0.041, 8.562, -8.443], [-4.387, 12.948, -8.404], [-8.688, 13.005, -8.364], [4.277, 4.355, -8.343], [-4.217, 8.637, -8.323], [-8.651, 10.803, -6.898], [-8.647, 15.157, -6.849], [-4.314, 6.424, -6.891], [-4.329, 10.813, -6.865], [-0.021, 2.237, -6.913], [0.022, 6.455, -6.888], [-2.162, 10.809, -5.35], [-6.486, 10.809, -5.35], [2.162, 6.486, -5.35], [-2.162, 6.486, -5.35], [-6.486, 15.133, -5.35], [2.162, 2.162, -5.35], [-6.486, 8.647, -3.822], [-6.486, 12.971, -3.822], [-2.162, 4.324, -3.822], [-2.162, 8.647, -3.822], [-10.809, 12.971, -3.822], [2.162, 4.324, -3.822], [0.0, 8.647, -2.293], [-4.324, 8.647, -2.293], [4.324, 4.324, -2.293], [0.0, 4.324, -2.293], [-4.324, 12.971, -2.293], [-8.647, 12.971, -2.293], [-4.324, 6.486, -0.764], [-4.324, 10.809, -0.764], [0.0, 2.162, -0.764], [0.0, 6.486, -0.764], [-8.647, 10.809, -0.764], [-8.647, 15.133, -0.764], [2.162, 6.486, 0.764], [-2.162, 6.486, 0.764], [-6.486, 15.133, 0.764], [2.162, 2.162, 0.764], [-2.162, 10.809, 0.764], [-6.486, 10.809, 0.764], [-2.162, 4.324, 2.293], [-2.162, 8.647, 2.293], [-10.809, 12.971, 2.293], [2.162, 4.324, 2.293], [-6.486, 8.647, 2.293], [-6.486, 12.971, 2.293], [4.324, 4.324, 3.822], [0.0, 4.324, 3.822], [-4.324, 12.971, 3.822], [-8.647, 12.971, 3.822], [0.0, 8.647, 3.822], [-4.324, 8.647, 3.822], [0.0, 2.162, 5.35], [0.0, 6.486, 5.35], [-8.647, 10.809, 5.35], [-8.647, 15.133, 5.35], [-4.324, 6.486, 5.35], [-4.324, 10.809, 5.35], [-6.481, 15.135, 6.854], [2.153, 2.189, 6.878], [-2.16, 10.829, 6.854], [-6.489, 10.774, 6.871], [2.168, 6.504, 6.88], [-2.161, 6.435, 6.879], [-2.165, 8.647, 8.325], [-6.485, 12.96, 8.366], [-10.84, 12.974, 8.378], [2.138, 4.355, 8.438], [-2.141, 4.298, 8.476], [-6.488, 8.627, 8.442], [-8.654, 13.037, 9.84], [-0.072, 8.612, 9.891], [-4.264, 8.609, 9.894], [-4.367, 12.912, 9.926], [4.297, 4.295, 9.935], [0.02, 4.414, 10.049], [-8.744, 10.857, 11.34], [-4.164, 6.445, 11.407], [0.454, 2.129, 11.486], [-4.329, 10.726, 11.536], [-8.673, 15.103, 11.507], [-0.231, 6.585, 11.603], [-6.274, 6.695, 12.83], [-10.84, 10.947, 13.04], [-2.72, 3.385, 13.174], [-8.086, 8.776, 13.276], [3.54, 5.009, 13.263], [-2.348, 6.31, 13.474], [-10.411, 14.37, 13.524], [-5.369, 9.199, 13.648], [-0.143, 3.859, 13.706], [-7.729, 11.428, 13.773], [-3.179, 8.416, 14.739], [-8.534, 16.062, 14.802], [-5.942, 13.464, 14.866], [-8.412, 13.582, 14.811], [-3.371, 10.868, 14.899], [-0.764, 8.278, 14.828], [1.98, 3.285, 14.952], [1.794, 5.699, 14.943], [-0.637, 5.833, 15.055], [-5.808, 11.032, 15.132], [-4.915, 6.719, 15.123], [-10.147, 11.923, 15.296], [-2.37, 4.124, 15.533], [0.277, 1.506, 15.427], [-7.52, 9.247, 15.654], [-2.49, 6.709, 16.451], [-10.155, 14.422, 16.448], [-4.9, 9.15, 16.494], [-7.653, 11.88, 16.524], [0.21, 4.022, 16.542], [-11.848, 12.734, 16.869], [-1.474, 2.354, 16.934], [-4.162, 5.029, 16.849], [-6.538, 7.452, 16.893], [-9.334, 10.2, 16.892], [2.918, 4.149, 17.242], [0.257, 6.749, 17.243], [-2.253, 9.351, 17.224], [-4.912, 11.898, 17.284], [-7.475, 14.575, 17.186], [0.776, 2.017, 18.467], [-1.821, 4.654, 18.456], [-4.413, 7.202, 18.487], [-6.958, 9.842, 18.482], [-9.632, 12.423, 18.455], [-9.667, 14.942, 18.724], [0.708, 4.572, 18.778], [-1.887, 7.159, 18.736], [-4.451, 9.732, 18.758], [-7.087, 12.379, 18.761], [-8.037, 16.552, 19.181], [2.326, 6.208, 19.195], [-0.258, 8.782, 19.177], [-2.826, 11.365, 19.18], [-5.452, 13.995, 19.174], [-0.127, 1.148, 20.657], [-2.716, 3.742, 20.682], [-5.308, 6.32, 20.692], [-7.885, 8.917, 20.641], [-10.494, 11.527, 20.683], [-10.662, 13.962, 20.646], [-0.291, 3.583, 20.681], [-2.872, 6.159, 20.668], [-5.456, 8.756, 20.679], [-8.059, 11.352, 20.656], [2.483, 3.761, 20.64], [-0.103, 6.353, 20.684], [-2.687, 8.93, 20.704], [-5.279, 11.532, 20.61], [-7.881, 14.13, 20.719], [-8.048, 16.593, 22.148], [2.338, 6.194, 22.176], [-0.248, 8.782, 22.18], [-2.857, 11.382, 22.168], [-5.416, 13.96, 22.142], [-9.689, 14.977, 22.559], [0.699, 4.578, 22.609], [-1.882, 7.158, 22.574], [-4.474, 9.749, 22.605], [-7.034, 12.323, 22.556], [0.758, 2.045, 22.857], [-1.812, 4.621, 22.901], [-4.422, 7.229, 22.872], [-6.992, 9.788, 22.864], [-9.568, 12.458, 22.83], [2.891, 4.193, 24.105], [0.317, 6.717, 24.114], [-2.326, 9.367, 24.107], [-4.859, 11.92, 24.117], [-7.519, 14.488, 24.026], [-11.965, 12.877, 24.42], [-1.484, 2.346, 24.511], [-4.089, 4.978, 24.45], [-6.675, 7.514, 24.513], [-9.217, 10.062, 24.42]]}, "structure_relaxed_in_r2scan": {"lattice_angstrom": [[4.324, 4.324, 0.0], [-12.971, 12.971, 0.0], [-2.361, 2.142, 39.708]], "species": ["Pd", "Pd", "Pd", "Pd", "Pd", "Pd", "Pd", "Pd", "Pd", "Pd", "Si", "Si", "Pd", "Si", "Pd", "Pd", "Pd", "Pd", "Si", "Si", "Pd", "Pd", "Pd", "Pd", "Pd", "Zn", "Zn", "Zn", "Zn", "Te", "Te", "Te", "Te", "Te", "Te", "Zn", "Zn", "Zn", "Zn", "Zn", "Zn", "Te", "Te", "Te", "Te", "Te", "Te", "Zn", "Zn", "Zn", "Zn", "Zn", "Zn", "Te", "Te", "Te", "Te", "Te", "Te", "Zn", "Zn", "Zn", "Zn", "Zn", "Zn", "Te", "Te", "Te", "Te", "Te", "Te", "Zn", "Zn", "Zn", "Zn", "Zn", "Zn", "Te", "Te", "Te", "Te", "Te", "Te", "Zn", "Zn", "Zn", "Zn", "Zn", "Zn", "Te", "Te", "Te", "Te", "Te", "Te", "Zn", "Zn", "Zn", "Zn", "Zn", "Zn", "Te", "Te", "Te", "Te", "Te", "Te", "Zn", "Zn", "Zn", "Zn", "Zn", "Zn", "Te", "Te", "Te", "Te", "Te", "Te", "Zn", "Zn", "Zn", "Zn", "Zn", "Pd", "Pd", "Pd", "Pd", "Pd", "Si", "Pd", "Pd", "Si", "Pd", "Pd", "Si", "Pd", "Si", "Si", "Pd", "Pd", "Pd", "Pd", "Pd", "Pd", "Pd", "Pd", "Pd", "Pd", "Si", "Si", "Si", "Si", "Si", "Pd", "Pd", "Pd", "Pd", "Pd", "Pd", "Pd", "Pd", "Pd", "Pd", "Si", "Si", "Si", "Si", "Si", "Pd", "Pd", "Pd", "Pd", "Pd", "Si", "Si", "Si", "Si", "Si", "Pd", "Pd", "Pd", "Pd", "Pd", "Pd", "Pd", "Pd", "Pd", "Pd", "Pd", "Pd", "Pd", "Pd", "Pd", "Si", "Si", "Si", "Si", "Si", "Pd", "Pd", "Pd", "Pd", "Pd", "Pd", "Pd", "Pd", "Pd", "Pd", "Si", "Si", "Si", "Si", "Si"], "cartesian_positions_angstrom": [[-0.081, 4.481, -14.894], [-5.186, 9.583, -14.914], [-7.9, 12.346, -14.893], [-2.676, 7.078, -14.831], [-10.421, 14.813, -14.818], [-7.824, 9.709, -14.103], [-2.613, 4.547, -13.704], [-5.164, 7.079, -13.674], [-0.019, 1.936, -13.734], [-10.354, 12.342, -13.6], [1.752, 3.682, -13.436], [-6.044, 11.414, -13.564], [1.543, 6.115, -13.379], [-0.851, 6.279, -13.356], [-6.162, 13.872, -13.27], [-8.75, 16.458, -13.207], [-3.633, 11.279, -13.273], [-1.08, 8.712, -13.195], [-3.531, 8.8, -13.182], [-8.68, 14.051, -13.192], [-5.676, 9.531, -12.156], [-7.857, 11.876, -12.096], [-0.081, 4.309, -11.982], [-2.677, 6.785, -11.872], [-10.673, 14.98, -11.84], [-8.308, 9.172, -11.726], [-6.209, 6.4, -11.43], [-11.064, 11.106, -11.389], [-1.239, 2.066, -11.391], [-2.207, 4.441, -10.135], [2.204, 4.225, -10.083], [-6.566, 13.054, -9.986], [-2.11, 8.566, -9.933], [-10.854, 13.135, -9.853], [-6.376, 8.514, -9.743], [-0.059, 4.396, -8.561], [0.046, 8.563, -8.44], [-4.362, 12.948, -8.421], [-8.688, 12.993, -8.37], [4.29, 4.352, -8.35], [-4.171, 8.629, -8.296], [-8.652, 10.801, -6.894], [-8.653, 15.153, -6.854], [-4.298, 6.416, -6.873], [-4.326, 10.816, -6.858], [-0.024, 2.236, -6.916], [0.022, 6.455, -6.884], [-2.162, 10.809, -5.35], [-6.486, 10.809, -5.35], [2.162, 6.486, -5.35], [-2.162, 6.486, -5.35], [-6.486, 15.133, -5.35], [2.162, 2.162, -5.35], [-6.486, 8.647, -3.822], [-6.486, 12.971, -3.822], [-2.162, 4.324, -3.822], [-2.162, 8.647, -3.822], [-10.809, 12.971, -3.822], [2.162, 4.324, -3.822], [0.0, 8.647, -2.293], [-4.324, 8.647, -2.293], [4.324, 4.324, -2.293], [0.0, 4.324, -2.293], [-4.324, 12.971, -2.293], [-8.647, 12.971, -2.293], [-4.324, 6.486, -0.764], [-4.324, 10.809, -0.764], [0.0, 2.162, -0.764], [0.0, 6.486, -0.764], [-8.647, 10.809, -0.764], [-8.647, 15.133, -0.764], [2.162, 6.486, 0.764], [-2.162, 6.486, 0.764], [-6.486, 15.133, 0.764], [2.162, 2.162, 0.764], [-2.162, 10.809, 0.764], [-6.486, 10.809, 0.764], [-2.162, 4.324, 2.293], [-2.162, 8.647, 2.293], [-10.809, 12.971, 2.293], [2.162, 4.324, 2.293], [-6.486, 8.647, 2.293], [-6.486, 12.971, 2.293], [4.324, 4.324, 3.822], [0.0, 4.324, 3.822], [-4.324, 12.971, 3.822], [-8.647, 12.971, 3.822], [0.0, 8.647, 3.822], [-4.324, 8.647, 3.822], [0.0, 2.162, 5.35], [0.0, 6.486, 5.35], [-8.647, 10.809, 5.35], [-8.647, 15.133, 5.35], [-4.324, 6.486, 5.35], [-4.324, 10.809, 5.35], [-6.477, 15.14, 6.861], [2.151, 2.19, 6.882], [-2.16, 10.828, 6.862], [-6.49, 10.771, 6.884], [2.169, 6.499, 6.888], [-2.16, 6.431, 6.885], [-2.159, 8.638, 8.327], [-6.481, 12.966, 8.368], [-10.841, 12.983, 8.372], [2.139, 4.35, 8.445], [-2.141, 4.295, 8.477], [-6.484, 8.62, 8.442], [-8.655, 13.059, 9.841], [-0.075, 8.619, 9.906], [-4.255, 8.591, 9.9], [-4.361, 12.909, 9.944], [4.307, 4.28, 9.938], [0.013, 4.395, 10.057], [-8.696, 10.868, 11.293], [-4.173, 6.432, 11.422], [0.409, 2.1, 11.504], [-4.32, 10.701, 11.526], [-8.624, 15.122, 11.524], [-0.168, 6.576, 11.613], [-6.277, 6.713, 12.845], [-10.769, 10.918, 13.033], [-2.645, 3.368, 13.164], [-8.121, 8.819, 13.307], [3.456, 4.993, 13.266], [-2.298, 6.303, 13.439], [-10.396, 14.433, 13.477], [-5.369, 9.216, 13.667], [-0.079, 3.955, 13.634], [-7.747, 11.436, 13.754], [-3.215, 8.4, 14.785], [-8.556, 16.056, 14.806], [-5.98, 13.458, 14.868], [-8.449, 13.569, 14.819], [-3.398, 10.878, 14.895], [-0.797, 8.266, 14.854], [1.956, 3.286, 14.975], [1.771, 5.698, 14.967], [-0.646, 5.825, 15.077], [-5.85, 11.037, 15.152], [-4.942, 6.709, 15.163], [-10.177, 11.928, 15.309], [-2.379, 4.119, 15.519], [0.262, 1.511, 15.399], [-7.546, 9.251, 15.684], [-2.496, 6.687, 16.451], [-10.177, 14.428, 16.445], [-4.926, 9.161, 16.502], [-7.671, 11.886, 16.526], [0.194, 4.021, 16.545], [-11.871, 12.745, 16.872], [-1.489, 2.345, 16.929], [-4.16, 5.007, 16.863], [-6.563, 7.448, 16.901], [-9.366, 10.205, 16.891], [2.924, 4.15, 17.227], [0.248, 6.754, 17.243], [-2.263, 9.345, 17.194], [-4.931, 11.907, 17.278], [-7.496, 14.579, 17.179], [0.783, 2.022, 18.46], [-1.795, 4.689, 18.466], [-4.395, 7.224, 18.48], [-6.927, 9.888, 18.498], [-9.629, 12.459, 18.453], [-9.681, 14.959, 18.728], [0.731, 4.574, 18.778], [-1.889, 7.176, 18.742], [-4.445, 9.749, 18.766], [-7.09, 12.399, 18.765], [-8.037, 16.553, 19.173], [2.327, 6.22, 19.188], [-0.258, 8.792, 19.175], [-2.822, 11.37, 19.17], [-5.454, 14.015, 19.164], [-0.123, 1.15, 20.649], [-2.715, 3.743, 20.68], [-5.307, 6.327, 20.698], [-7.885, 8.928, 20.632], [-10.497, 11.538, 20.69], [-10.67, 13.964, 20.648], [-0.294, 3.579, 20.671], [-2.879, 6.155, 20.669], [-5.46, 8.752, 20.671], [-8.075, 11.357, 20.655], [2.488, 3.772, 20.629], [-0.098, 6.361, 20.691], [-2.681, 8.939, 20.718], [-5.28, 11.553, 20.59], [-7.872, 14.146, 20.743], [-8.05, 16.607, 22.163], [2.347, 6.193, 22.178], [-0.248, 8.788, 22.185], [-2.859, 11.391, 22.173], [-5.408, 13.972, 22.154], [-9.678, 14.986, 22.55], [0.705, 4.582, 22.603], [-1.874, 7.164, 22.573], [-4.46, 9.74, 22.598], [-7.023, 12.328, 22.553], [0.78, 2.072, 22.856], [-1.786, 4.642, 22.886], [-4.396, 7.256, 22.864], [-6.963, 9.809, 22.848], [-9.536, 12.5, 22.824], [2.877, 4.189, 24.146], [0.325, 6.708, 24.126], [-2.332, 9.376, 24.136], [-4.871, 11.907, 24.12], [-7.531, 14.469, 24.026], [-11.987, 12.853, 24.422], [-1.494, 2.341, 24.498], [-4.112, 4.975, 24.444], [-6.688, 7.51, 24.5], [-9.211, 10.024, 24.428]]}}], "notes_on_the_results": {"notes": ["the search could add or remove atoms at the chemical potentials given, as if from a reservoir, and the interface energy includes what that gained; had the two crystals been their only source, with pure elements left over, the same cells would give 1.44 J/m², or less if those elements reacted in turn", "the calculated gap is 0.2 to 0.4 eV narrower than the measured one"]}, "run_times": ["structure search with the learned potential PET-MAD, 3 runs (176 to 215 atoms): 1,087 to 1,128 s each on 16 vCPUs (AMD EPYC).", "r²SCAN relaxation in our DFT code, 2 runs (214 to 215 atoms): 414 to 506 s each on 60 vCPUs (AMD EPYC, Intel Xeon).", "r²SCAN single point in our DFT code (215 atoms): 699 s on 60 vCPUs (AMD EPYC).", "r²SCAN relaxation in our DFT code (176 atoms): 249 s on 16 vCPUs (AMD EPYC).", "r²SCAN single point in our DFT code, 2 runs (176 to 214 atoms): 213 to 498 s each on 60 vCPUs (AMD EPYC, Intel Xeon)."]}